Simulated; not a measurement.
{"formula": "GaBr3", "space_group": "P2_1/c", "property": "relaxed structure and ground state", "method": {"name": "r²SCAN-L", "program": "VASP 6.6.1", "in_general": "The crystal is relaxed with density functional theory in VASP, a plane-wave PAW code, using r²SCAN-L, a meta-GGA functional that takes the density's Laplacian in place of the orbitals' kinetic energy, with spin. DFT starts from a learned potential's guess (PET-MAD or PET-OMat) where that lies near the starting structure, and from the starting structure too where the guess goes far. A few collinear magnetic orders are tried wherever a moment survives, and the relaxation keeps the starting symmetry unless such an order lowers it. All this is at 0 K, for perfectly ordered crystals, without zero-point energy, spin–orbit coupling, a Hubbard U or long-range dispersion forces. VASP gives the energies, forces and stresses, and our own optimiser moves the atoms and the cell, with the stress corrected for the finite cutoff. With moments it converges badly in VASP at these settings. In our tests on 16 small magnets a tenth of its runs failed, and only four crystals had a result after four or more hours on 16 CPUs. Four elements that it doesn't take here converged in it to energies that seem too low by over 0.1 eV per atom, and a compound could do the same.", "caveats": ["In our tests this functional took one or more elements, which it isn't run on, to energies that seem too low by over 0.1 eV per atom. A compound could do the same."]}, "values": {"volume_Å3_per_atom": 34.47, "density_g_per_cm3": 3.73, "formation_energy_eV_per_atom": -0.883, "band_gap_eV": 3.48, "least_direct_gap_eV": 3.49, "magnetic_order": "none"}, "structure": {"cell": {"a": 9.001, "b": 5.746, "c": 11.199, "beta": 107.79}, "sites": [["Ga", "4e", 0.1991, 0.0028, 0.0482], ["Br", "4e", 0.0008, 0.7206, 0.3867], ["Br", "4e", 0.325, 0.2526, 0.4518], ["Br", "4e", 0.3282, 0.7386, 0.7071]], "relaxed_in": "r²SCAN-L", "starting_structure": "a measured one from the Crystallography Open Database", "before_relaxation": {"space_group": "P2_1/c", "cell": {"a": 8.874, "b": 5.637, "c": 11.006, "beta": 107.81}, "sites": [["Ga", "4e", 0.2005, 0.0022, 0.0496], ["Br", "4e", 0.0014, 0.7233, 0.385], ["Br", "4e", 0.3276, 0.2485, 0.4531], ["Br", "4e", 0.3297, 0.7439, 0.7096]]}}, "measured": ["Measured at an unlisted temperature: a = 8.874 Å, b = 5.637 Å, c = 11.006 Å and β = 107.81° (Zeitschrift für Kristallographie 219, 88, 2004; COD 8103998). The relaxed volume is 5.2% larger. In the measured cell, the relaxed fractional coordinates put every atom within 0.04 Å of its measured place."], "notes_on_the_results": {"notes": ["Relaxed GaBr₃: space group P2_1/c, 16 atoms in the primitive cell, 34.47 Å³ per atom, 3.73 g/cm³", "Neighbours: Ga has 4 Br (1 at 2.27, 1 at 2.28 and 2 at 2.48 Å) [GaBr₄ tetrahedron, angles 93 to 123°]. Br1 has 2 Ga at 2.48 Å (87° apart). Br2 has 1 Ga at 2.27 Å. Br3 has 1 Ga at 2.28 Å. The shortest Ga–Ga distance is 3.41 Å.", "The strongest bonds, judged by their lengths, form separate Ga₂Br₆ groups, and the shortest contact between those is Br–Br at 3.94 Å.", "Formation energy: −0.883 eV per atom, from α-Ga (space group Cmce) and solid Br₂ (space group Cmce).", "Magnetism: no moments survive from a start with parallel spins.", "Band gap (r²SCAN-L): 3.48 eV, indirect, from a point near k = (0.4, 0.42, 0.17) to Γ. The least direct gap is 3.49 eV, at Γ. Here k is in the reciprocal axes of the conventional cell."]}, "run_times": {"this_calculation": ["VASP, r²SCAN-L single point (16 atoms, 12 k-points, spin-polarised, light settings): 3.7 min on 16 vCPUs (AMD EPYC).", "The learned potential PET-OMat, finite-difference Hessian to precondition DFT's relaxation, 2 runs (16 atoms): 9 to 12 s each on 4 vCPUs (AMD EPYC).", "VASP, r²SCAN-L relaxation, 2 runs (16 atoms): 13 min (36 k-points, 3 steps) and 23 min (12 k-points, 9 steps) on 16 vCPUs (AMD EPYC).", "VASP, r²SCAN-L single point with band energies (16 atoms, 24 k-points, bands at 90 k-points): 12 min on 16 vCPUs (AMD EPYC).", "Together these used 14 vCPU-hours."]}}